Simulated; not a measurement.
{"series": "Guests making the same hops into vacancies of amorphous Ru₇₀Ta₃₀, in which only the guest changes", "guest": "Pd", "host": "amorphous Ru₇₀Ta₃₀", "what": "One Pd atom on a site of Ru, hopping into a vacancy of that site's element beside it. A real glass needn't diffuse by vacancies, which can close up, above all when it's warm.", "method": "Plane-wave PAW DFT in our DFT code, in neutral cells at the host's own lattice, with a Gaussian smearing of 0.1 eV and no vibrational terms. r²SCAN relaxed the atoms to about 0.025 eV/Å, and ran climbing-image elastic bands to 0.06, at the one k-point (¼, ¼, ¼) and without the program's default test that a top has only one unstable direction. Its energies are single points with a search for lower electronic states, on a shifted 2×2×2 mesh, with a smooth cutoff centred on 510 eV, and are extrapolated to no smearing. PBEsol and RPBE have the same structures, scaled to the host's volume in that functional, with no relaxation or search of their own, so a very low barrier can come out negative. They start from r²SCAN's state, or for a foreign guest from V to Ni afresh, with a moment on it.", "search": "The learned potential PET-MAD-S 1.6 tried 24 random vacancies, each with up to three of its nearest like atoms. 16 stayed open at both ends of a hop with a barrier, and each took its easiest such hop. r²SCAN ran 12 of them for the host's own atom, and these are among those that it confirmed. So they aren't a fair sample of all its sites, and probably favour that atom over a guest. A guest starts from that atom's band. The potential also relaxed three bowed paths for it, and r²SCAN ran the lowest that went another way, if that was about as low. Other neighbours' hops, and the vacancy's way back round the guest, weren't tried.", "definitions": "The substitution energy is that of exchanging a host atom for the guest, with both elements as reservoirs. It and the binding count from any lower state to which the host relaxed once its atom was put back (host_settled_by_eV). A vacancy's formation energy is against its own element too. The binding is positive where the guest makes the vacancy cheaper to form. The barrier is the path's top over its start. The activation over the host's own atom is the guest's barrier, less that atom's on the same hop and less the binding. An element's reference is its crystal, relaxed in each functional: face-centred cubic Pd (μB an atom: 0.4 in r²SCAN, 0.2 in PBEsol, 0.4 in RPBE, though the real metal is no magnet); hexagonal close-packed Ru. A rate is (kT/h) exp(−barrier/kT), with that prefactor assumed, for a guest that is already at the start. It ignores the hop back, and so is no rate of diffusion. Neighbours lie within 0.45 Å of the sum of the two covalent radii. Charges and volumes are Bader's, and are null where the program warned of unstable basins at or beside the guest, and for Be, whose charges proved erratic. Moments are Hirshfeld's, and in a host that is otherwise no magnet a small one on the cell alone may be an artefact. atoms_near lists those within 3.6 Å of the guest, by their x, y and z from it in Å. band is at the one k-point, and gives each image's distance of the guest from its start in Å, and its energy in eV. Of the other bands, an unfinished one was usually stopped as too high, so its top is no saddle, and one to no well ends under 0.05 eV below its top. band's_warnings are the program's own codes. estimated_change_at_a_relaxed_volume_eV comes from the pressures and the bulk modulus, and isn't included in any value.", "lab_check": "This missed its check. In 14 cases in glasses of metals alone, changes between guests in the main method's mean activation over the host's own atom were set against those in measured activation energies of diffusion (Hahn et al., 1987; Dörner and Mehrer, 1991; Sharma et al., 1994; Faupel et al., 2003). They were off by a mean of 0.28 eV, or 99% of their measured size, and 3 of the 6 over 0.3 eV had the right sign. No barrier, binding, substitution energy or vacancy's energy was checked by itself.", "known_errors": "Sites differ, and one guest's barriers in one host scatter by a median 60% of their mean. A missed path leaves a barrier too high. Twice as many bowed paths from another seed moved 48 barriers by a mean of 0.000 eV (0.0% of their mean size). Going from the one k-point to the mesh moved 1309 barriers of voids and vacancies by a mean of 0.05 eV (5% of their mean size), and a 3×3×3 mesh then moved 16 voids' barriers by a mean of 0.02 eV (1% of their mean size). VASP's r²SCAN, on the same structures, differed from 23 barriers by a mean of 0.005 eV (0.5% of their mean size). The test of a top's order left 13 voids' barriers unchanged, 12 of them in metallic glasses. Three more, in trial cells of nitrides, gave no comparison, as the repeat found a lower start. No larger cell was tried.", "the_host": {"cells": "3 periodic cells with no surface, chosen from four or five for a low energy and no strong Bragg peak, though so small a cell can be partly ordered or demixed. Learned potentials quenched them from the melt (NEP89, under 1 GPa, at about 100 K/ps; PET-MAD-S 1.6 at about 60 K/ps). The learned PET-MAD-S 1.6 annealed each briefly and kept whichever of 460 or more local disturbances, swaps of unlike atoms among them, lowered it, and r²SCAN relaxed it to about zero stress. Such a glass can still settle further, and a deposited film can be more porous, less pure or crystalline.", "atoms_in_a_cell": {"Ru": 70, "Ta": 30}, "in_r²SCAN_without_spin": {"density_g_cm3": 13.65, "one_cell's_rough_bulk_modulus_GPa": 280, "states_at_the_Fermi_level_per_eV_and_atom": 0.82, "mean_Bader_charges_e": {"Ru": -0.55, "Ta": 1.28}}}, "over_the_hops": {"on_Ru_sites": {"substitution_energy_eV": {"count": 4, "mean": {"r²SCAN": 0.19, "PBEsol": 0.07, "RPBE": 0.16}, "r²SCAN's_range": [0.01, 0.51], "r²SCAN's_standard_error": 0.11, "methods'_agreement_beyond_0.05_eV": {"on_each_member's_sign": {"agree": 2, "disagree": 0, "too_close_to_tell": 2}, "on_each_pair's_order": {"agree": 6, "disagree": 0}}}, "binding_to_the_vacancy_eV": {"count": 3, "mean": {"r²SCAN": 0.2, "PBEsol": 0.16, "RPBE": 0.19}, "r²SCAN's_range": [0.01, 0.37], "r²SCAN's_standard_error": 0.1, "methods'_agreement_beyond_0.05_eV": {"on_each_member's_sign": {"agree": 2, "disagree": 0, "too_close_to_tell": 1}, "on_each_pair's_order": {"agree": 2, "disagree": 0, "too_close_to_tell": 1}}}, "barrier_eV": {"count": 3, "mean": {"r²SCAN": 0.29, "PBEsol": 0.24, "RPBE": 0.23}, "r²SCAN's_range": [0.22, 0.38], "r²SCAN's_standard_error": 0.05, "methods'_agreement_beyond_0.05_eV": {"on_each_member's_sign": {"agree": 3, "disagree": 0}, "on_each_pair's_order": {"agree": 2, "disagree": 0, "too_close_to_tell": 1}}}, "activation_over_the_host's_own_atom_eV": {"count": 3, "mean": {"r²SCAN": -0.52, "PBEsol": -0.4, "RPBE": -0.47}, "r²SCAN's_range": [-0.81, -0.18], "r²SCAN's_standard_error": 0.18, "methods'_agreement_beyond_0.05_eV": {"on_each_member's_sign": {"agree": 3, "disagree": 0}, "on_each_pair's_order": {"agree": 3, "disagree": 0}}}}}, "hops": [{"hop": 1, "cell": 1, "between_sites_of": "Ru", "no_barrier": "The guest hardly rests at its start, as its path rises by under 0.05 eV, on the band or in the single points.", "no_binding": "The pair falls from its start with hardly any barrier, so that is no resting place.", "substitution_energy_eV": {"r²SCAN": 0.19, "PBEsol": 0.06, "RPBE": 0.16}, "barrier_of_the_host's_own_atom_eV": {"r²SCAN": 0.1, "PBEsol": 0.12, "RPBE": 0.08}, "vacancy's_formation_energy_with_no_guest_eV": {"r²SCAN": 2.26, "PBEsol": 2.39, "RPBE": 2.13}, "in_r²SCAN": {"with_no_vacancy": {"distance_from_the_site_Å": 0.1, "neighbours": {"Ru": {"count": 7, "shortest_Å": 2.54, "mean_Å": 2.71}, "Ta": {"count": 4, "shortest_Å": 2.62, "mean_Å": 2.81}}, "charge_e": -0.64, "volume_Å³": 15.7, "moment_μB": 0.0}, "at_the_start": {"neighbours": {"Ru": {"count": 6, "shortest_Å": 2.52, "mean_Å": 2.81}, "Ta": {"count": 5, "shortest_Å": 2.7, "mean_Å": 2.95}}, "charge_e": -0.6, "volume_Å³": 17.7, "moment_μB": 0.0, "atoms_near": "Ru 2.51 0.10 0.23; Ru -1.71 1.72 0.90; Ta -0.61 -0.61 -2.56; Ta 0.06 -2.72 -0.31; Ru -2.55 0.20 -1.00; Ta -2.13 -1.14 1.48; Ru -0.72 2.24 -1.83; Ru 1.77 -1.59 -1.85; Ru 1.95 1.00 -2.10; Ta 1.27 2.74 -0.26; Ru -0.77 0.97 3.20; Ta 1.89 1.62 2.42; Ru 2.47 -2.37 0.78; Ru -2.23 -2.43 -1.28"}}}, {"hop": 2, "cell": 1, "between_sites_of": "Ru", "barrier_eV": {"r²SCAN": 0.38, "PBEsol": 0.35, "RPBE": 0.32}, "end_over_start_eV": {"r²SCAN": -0.02, "PBEsol": -0.13, "RPBE": -0.04}, "substitution_energy_eV": {"r²SCAN": 0.01, "PBEsol": -0.09, "RPBE": -0.02}, "binding_to_the_vacancy_eV": {"r²SCAN": 0.22, "PBEsol": 0.23, "RPBE": 0.22}, "activation_over_the_host's_own_atom_eV": {"r²SCAN": -0.57, "PBEsol": -0.46, "RPBE": -0.51}, "barrier_of_the_host's_own_atom_eV": {"r²SCAN": 0.73, "PBEsol": 0.59, "RPBE": 0.6}, "vacancy's_formation_energy_with_no_guest_eV": {"r²SCAN": 1.23, "PBEsol": 1.34, "RPBE": 1.17}, "log10_of_the_hop's_rate_per_s": {"100 °C": {"r²SCAN": 7.7, "PBEsol": 8.1, "RPBE": 8.6, "spread": 0.9}, "400 °C": {"r²SCAN": 10.3, "PBEsol": 10.5, "RPBE": 10.8, "spread": 0.5}}, "in_r²SCAN": {"with_no_vacancy": {"distance_from_the_site_Å": 0.1, "neighbours": {"Ru": {"count": 9, "shortest_Å": 2.64, "mean_Å": 2.85}, "Ta": {"count": 4, "shortest_Å": 2.63, "mean_Å": 2.89}}, "charge_e": -0.57, "volume_Å³": 15.9, "moment_μB": 0.0}, "at_the_start": {"neighbours": {"Ru": {"count": 8, "shortest_Å": 2.7, "mean_Å": 2.88}, "Ta": {"count": 4, "shortest_Å": 2.63, "mean_Å": 2.86}}, "charge_e": -0.58, "volume_Å³": 17.4, "moment_μB": 0.0, "atoms_near": "Ta -2.15 -0.95 -1.19; Ta 1.44 1.75 1.37; Ru 2.02 -1.60 0.81; Ru -1.18 1.92 1.54; Ru 1.76 -1.16 -1.80; Ru -2.26 -0.55 1.59; Ru 0.10 -2.77 -0.75; Ru -0.82 0.54 -2.81; Ta -0.40 -2.29 1.87; Ru 2.95 0.70 -0.41; Ru 0.09 -0.04 3.07; Ta 1.44 1.59 -2.34"}, "at_the_top": {"neighbours": {"Ru": {"count": 7, "shortest_Å": 2.7, "mean_Å": 3.0}, "Ta": {"count": 5, "shortest_Å": 2.61, "mean_Å": 2.99}}, "charge_e": -0.53, "volume_Å³": 18.2, "moment_μB": 0.0, "atoms_near": "Ta 1.68 0.79 1.83; Ta -1.83 -1.68 -0.99; Ru -0.93 1.26 2.20; Ru -0.55 -0.15 -2.66; Ru 1.89 -1.63 -1.56; Ta 1.68 1.02 -2.21; Ru -1.89 -1.32 1.86; Ru -2.94 0.78 0.70; Ta -2.35 1.56 -1.53; Ru 3.22 0.24 -0.26; Ru 2.39 -2.05 0.91; Ru 0.42 -3.32 -0.44; Ta 0.15 -2.69 2.24"}, "moving_most_across_the_top": "the guest", "at_the_end": {"neighbours": {"Ru": {"count": 8, "shortest_Å": 2.65, "mean_Å": 2.9}, "Ta": {"count": 4, "shortest_Å": 2.61, "mean_Å": 2.78}}, "charge_e": -0.63, "volume_Å³": 17.2, "moment_μB": 0.0}, "jump_Å": 1.75, "neighbours_left_behind": 6, "other_atoms_that_moved_over_1_Å": [], "band": [[0.0, 0.0], [0.0, 0.04], [0.1, 0.14], [0.1, 0.2], [0.3, 0.26], [0.8, 0.39], [1.0, 0.34], [1.5, 0.15], [1.8, 0.08], [1.8, 0.01], [1.8, -0.05]], "moved_with_spin": false, "rise_in_the_cell's_pressure_from_start_to_top_GPa": -0.04, "estimated_change_at_a_relaxed_volume_eV": {"barrier": 0.0}}}, {"hop": 3, "cell": 2, "between_sites_of": "Ru", "barrier_eV": {"r²SCAN": 0.26, "PBEsol": 0.2, "RPBE": 0.19}, "end_over_start_eV": {"r²SCAN": -1.17, "PBEsol": -1.38, "RPBE": -1.19}, "substitution_energy_eV": {"r²SCAN": 0.51, "PBEsol": 0.33, "RPBE": 0.45}, "binding_to_the_vacancy_eV": {"r²SCAN": 0.37, "PBEsol": 0.18, "RPBE": 0.31}, "activation_over_the_host's_own_atom_eV": {"r²SCAN": -0.81, "PBEsol": -0.54, "RPBE": -0.7}, "barrier_of_the_host's_own_atom_eV": {"r²SCAN": 0.7, "PBEsol": 0.56, "RPBE": 0.57}, "vacancy's_formation_energy_with_no_guest_eV": {"r²SCAN": 2.41, "PBEsol": 2.62, "RPBE": 2.3}, "log10_of_the_hop's_rate_per_s": {"100 °C": {"r²SCAN": 9.4, "PBEsol": 10.1, "RPBE": 10.3, "spread": 0.9}, "400 °C": {"r²SCAN": 11.2, "PBEsol": 11.6, "RPBE": 11.7, "spread": 0.5}}, "in_r²SCAN": {"with_no_vacancy": {"distance_from_the_site_Å": 0.1, "neighbours": {"Ru": {"count": 8, "shortest_Å": 2.55, "mean_Å": 2.63}, "Ta": {"count": 4, "shortest_Å": 2.58, "mean_Å": 3.11}}, "charge_e": -0.55, "volume_Å³": 15.1, "moment_μB": 0.0}, "at_the_start": {"neighbours": {"Ru": {"count": 8, "shortest_Å": 2.61, "mean_Å": 2.82}, "Ta": {"count": 3, "shortest_Å": 2.62, "mean_Å": 2.89}}, "charge_e": -0.48, "volume_Å³": 16.7, "moment_μB": 0.0, "atoms_near": "Ru -1.42 -0.96 1.97; Ta 1.66 1.73 -1.06; Ru -0.66 -2.21 -1.39; Ta -0.89 0.40 -2.51; Ru 1.18 -1.72 1.76; Ru 0.30 2.21 1.60; Ru -0.76 2.51 -0.84; Ru 1.41 -0.99 -2.28; Ru 2.86 -0.64 -0.13; Ru -2.48 1.89 0.86; Ta 2.50 0.81 2.08; Ru 1.81 -3.05 -0.45"}, "at_the_top": {"neighbours": {"Ru": {"count": 7, "shortest_Å": 2.57, "mean_Å": 2.8}, "Ta": {"count": 4, "shortest_Å": 2.66, "mean_Å": 3.15}}, "charge_e": -0.43, "volume_Å³": 17.2, "moment_μB": 0.0, "atoms_near": "Ru -0.62 -1.33 2.11; Ru 0.15 2.50 -0.89; Ta 0.00 0.16 -2.66; Ru 0.26 -2.35 -1.34; Ru -1.65 2.03 0.85; Ru 1.17 1.99 1.55; Ta 2.39 1.30 -0.99; Ru -2.87 -0.27 0.98; Ru 1.93 -1.81 1.60; Ru -2.03 -2.61 0.33; Ru 2.30 -1.19 -2.31; Ta -1.22 0.97 3.15; Ta -2.37 1.98 -1.69; Ta -2.27 -1.87 -2.02"}, "moving_most_across_the_top": "the guest", "at_the_end": {"neighbours": {"Ru": {"count": 8, "shortest_Å": 2.62, "mean_Å": 2.88}, "Ta": {"count": 4, "shortest_Å": 2.63, "mean_Å": 2.91}}, "charge_e": -0.61, "volume_Å³": 17.4, "moment_μB": 0.0}, "jump_Å": 1.88, "neighbours_left_behind": 4, "other_atoms_that_moved_over_1_Å": ["Ru 1.1"], "band": [[0.0, 0.0], [0.2, 0.04], [0.6, 0.17], [0.9, 0.21], [1.1, 0.17], [1.2, 0.03], [1.3, -0.17], [1.4, -0.65], [1.6, -0.89], [1.7, -1.0], [1.9, -1.03]], "moved_with_spin": false, "rise_in_the_cell's_pressure_from_start_to_top_GPa": -0.1, "estimated_change_at_a_relaxed_volume_eV": {"barrier": 0.0}}}, {"hop": 4, "cell": 3, "between_sites_of": "Ru", "barrier_eV": {"r²SCAN": 0.22, "PBEsol": 0.17, "RPBE": 0.17}, "end_over_start_eV": {"r²SCAN": -0.95, "PBEsol": -0.97, "RPBE": -0.89}, "substitution_energy_eV": {"r²SCAN": 0.07, "PBEsol": -0.04, "RPBE": 0.06}, "binding_to_the_vacancy_eV": {"r²SCAN": 0.01, "PBEsol": 0.06, "RPBE": 0.04}, "activation_over_the_host's_own_atom_eV": {"r²SCAN": -0.18, "PBEsol": -0.21, "RPBE": -0.2}, "barrier_of_the_host's_own_atom_eV": {"r²SCAN": 0.39, "PBEsol": 0.33, "RPBE": 0.33}, "vacancy's_formation_energy_with_no_guest_eV": {"r²SCAN": 1.48, "PBEsol": 1.52, "RPBE": 1.36}, "log10_of_the_hop's_rate_per_s": {"100 °C": {"r²SCAN": 9.9, "PBEsol": 10.5, "RPBE": 10.6, "spread": 0.7}, "400 °C": {"r²SCAN": 11.5, "PBEsol": 11.8, "RPBE": 11.9, "spread": 0.4}}, "in_r²SCAN": {"with_no_vacancy": {"distance_from_the_site_Å": 0.1, "neighbours": {"Ru": {"count": 6, "shortest_Å": 2.62, "mean_Å": 2.69}, "Ta": {"count": 5, "shortest_Å": 2.5, "mean_Å": 2.78}}, "charge_e": -0.8, "volume_Å³": 15.9, "moment_μB": 0.0}, "at_the_start": {"neighbours": {"Ru": {"count": 5, "shortest_Å": 2.53, "mean_Å": 2.69}, "Ta": {"count": 5, "shortest_Å": 2.54, "mean_Å": 2.78}}, "charge_e": -0.82, "volume_Å³": 17.0, "moment_μB": 0.0, "atoms_near": "Ru -1.66 -1.77 -0.73; Ta -0.53 1.36 -2.08; Ru 2.49 -0.47 0.65; Ru -1.08 1.68 1.75; Ta 0.68 -0.09 2.59; Ru 0.61 -2.64 0.40; Ta 1.35 -1.62 -1.87; Ru 2.02 0.96 -1.87; Ta 1.20 2.65 0.25; Ta -2.80 0.89 0.04; Ru -1.55 3.18 -0.47"}, "at_the_top": {"neighbours": {"Ru": {"count": 5, "shortest_Å": 2.48, "mean_Å": 2.74}, "Ta": {"count": 5, "shortest_Å": 2.54, "mean_Å": 2.91}}, "charge_e": -0.77, "volume_Å³": 17.8, "moment_μB": 0.0, "atoms_near": "Ru -1.15 -1.41 -1.68; Ta 1.41 0.61 2.02; Ru 1.20 -2.32 -0.38; Ru -0.39 2.37 1.11; Ta 0.04 1.53 -2.30; Ta -2.30 1.48 -0.50; Ru 2.91 0.06 -0.06; Ru 0.32 -2.17 2.07; Ta -2.15 0.26 2.28; Ta 1.90 -1.05 -2.49; Ta -3.30 -1.37 -0.37"}, "moving_most_across_the_top": "the guest", "at_the_end": {"neighbours": {"Ru": {"count": 5, "shortest_Å": 2.69, "mean_Å": 2.85}, "Ta": {"count": 5, "shortest_Å": 2.62, "mean_Å": 2.79}}, "charge_e": -0.82, "volume_Å³": 17.9, "moment_μB": 0.0}, "jump_Å": 2.82, "neighbours_left_behind": 5, "other_atoms_that_moved_over_1_Å": ["Ta 1.2"], "band": [[0.0, 0.0], [0.5, 0.12], [1.0, 0.21], [1.8, -0.16], [2.4, -0.66], [2.7, -0.89], [2.8, -1.02]], "moved_with_spin": false, "rise_in_the_cell's_pressure_from_start_to_top_GPa": -0.18, "estimated_change_at_a_relaxed_volume_eV": {"barrier": -0.01}}}], "run_times": ["r²SCAN relaxations and elastic bands in our DFT code, for a hop into a vacancy, 3 runs (99 atoms): 30 to 74 s each on one H200.", "searches for lower electronic states, and single points in r²SCAN, PBEsol and RPBE, in our DFT code, 6 runs (99 to 100 atoms): 44 to 164 s each on one H200.", "a search for paths on the learned potential PET-MAD-S 1.6, 4 runs (99 atoms): 238 to 669 s each on 4 vCPUs (AMD EPYC).", "r²SCAN relaxations and elastic bands in our DFT code, for a hop into a vacancy, 5 runs (99 atoms): 33 to 81 s each on one H100.", "searches for lower electronic states, and single points in r²SCAN, PBEsol and RPBE, in our DFT code, 9 runs (99 to 100 atoms): 46 to 163 s each on one H100.", "r²SCAN relaxations in our DFT code, of a guest on the host's site, 4 runs (100 atoms): 325 to 792 s each on 8 vCPUs (Intel Xeon).", "r²SCAN relaxation of an element's crystal in our DFT code, 2 runs (1 to 2 atoms): 9 to 12 s each on 8 vCPUs (AMD EPYC).", "PBEsol relaxation of an element's crystal in our DFT code, 2 runs (1 to 2 atoms): 9 s each on 8 vCPUs (AMD EPYC).", "RPBE relaxation of an element's crystal in our DFT code, 2 runs (1 to 2 atoms): 8 s each on 8 vCPUs (AMD EPYC)."]}